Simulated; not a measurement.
{"formula": "CuInS2", "space_group": "I-42d", "property": "self-trapping of a carrier as a small polaron", "of": {"carrier": "electron"}, "method": {"name": "r²SCAN supercell at one k-point, searched from several distortions in PBEsol, with the carrier's self-interaction avoided by taking its energy from an orbital of the distorted, neutral cell and its forces from a run with a twentieth of it, and corrected for the cell's size", "program": "VASP 6.6.1, with our DFT code for the permittivities, and pydefect 0.10.1 for the correction", "known_error": "In 34 cases in oxides and halides, of which only three were free holes, it agreed with measurement on whether a carrier traps itself."}, "notes": ["A starting distortion around a single atom was calculated for In and Cu, and for no other element.", "The remaining notes are on the crystal's structure and ground state.", "r²SCAN puts Cu's and Ag's filled d levels too high, so such a compound's gap is typically 0.6 to 1.1 eV too narrow, and can close."], "structure": {"cell": {"a": 5.522, "c": 11.131}, "sites": [["Cu", "4a", 0, 0, 0], ["In", "4b", 0, 0, 0.5], ["S", "8d", 0.2217, 0.25, 0.125]], "relaxed_in": "r²SCAN", "starting_structure": "a measured one from the Crystallography Open Database"}, "values": {"trapping_energy_eV": 0.0}, "ground_state": {"method": "r²SCAN", "program": "our DFT code", "energy_above_hull_meV_per_atom": 0, "magnetic_order": "none"}, "notes_on_the_results": {"notes": ["The supercell has 48 atoms, and its images lie 10.4 Å apart. In that cell, at one mean-value k-point, away from Γ, VASP relaxed three starting distortions with PBEsol, in which none bound the electron, and then the likeliest of them with r²SCAN. In r²SCAN, at that k-point, the undistorted cell's lowest empty orbital is 57% on S, 26% on In and 17% on Cu, counting only what lies within spheres about the atoms, which would miss much of it if it is s-like.", "No self-trapped electron was found. Held on a single In (one with 4 S neighbours), it costs 1.08 eV more than a free electron at the conduction-band bottom, and is on the verge of spreading out. So the trapping energy is given as 0. A large polaron, wider than the cell, isn't ruled out."]}, "run_times": {"this_property": ["Our DFT code, r²SCAN single point (8 atoms, 75 k-points): 6 s on 4 vCPUs (AMD EPYC).", "Our DFT code, r²SCAN DFPT permittivity and Born charges with their ground state (8 atoms, 75 k-points): 8.7 min on 4 vCPUs (AMD EPYC).", "Our DFT code, r²SCAN DFPT Γ-point phonons with their ground state (8 atoms, 75 k-points): 4.8 min on 16 vCPUs (AMD EPYC).", "pydefect, finite-size charge corrections, 2 runs: 2 to 3 s each on 4 vCPUs (Intel Xeon)."]}}